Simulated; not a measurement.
{"defect": "a vacancy of C", "place": "2.0 Å inside the electrode from interface 1", "stack": "monoclinic HfO₂(001) between Ti₃AlC(001) electrodes", "series": ["A vacancy of C, in a stack of monoclinic HfO₂(001) between Ti₃AlC(001) electrodes, by its depth", "The electrode's outermost C site at interface 1, in a stack of monoclinic HfO₂(001) between Ti₃AlC(001) electrodes, by what takes it"], "model": "The clean cell has 276 atoms and an area of 132 Å², with sides of 11.5 and 11.6 Å. It repeats the electrode and the oxide with no vacuum, so it's a shorted capacitor with two interfaces, whose outer planes of metal are 18.8 Å apart. The electrode is 5 atomic planes of cubic antiperovskite Ti₃AlC(001), ending in its planes of Ti and Al, as a stand-in for TiAlC. It's strained by −1.7% and −3.0% in the plane, to fit the oxide, which has r²SCAN's lattice. The oxide has its exact formula, with no further oxygen for the electrode. From interface 1 to 2, its planes of 10 cations have 10, 20, 20, 20, 20, 20 and 10 O atoms before, between and after them. The learned potential PET-MAD annealed its faces from 2200 K, with springs that kept the electrode whole and the layers from mixing. r²SCAN took the lowest of 2 such stacks, tried 14 local disturbances on it (none of the last round lowered it by over 0.06 eV), and relaxed its atoms and period. It is one model, and a real interface has many structures.", "method": "Plane-wave PAW DFT, with waves that fade out about a cutoff of 510 eV and end at 561, a shifted 2×2×1 k-mesh and 0.2 eV of Gaussian smearing, extrapolated to none. The meta-GGA r²SCAN relaxed all the atoms. The screened hybrid HSE06, the meta-GGA LAK and the GGA PBEsol are single points on its structures. Each functional's last run had a search for lower electronic states, and a free spin unless a note says otherwise. A hybrid gives the oxide the widest gap of these, and is the least suited to the metal. The learned potential PET-MAD relaxed 16 starts at this site. r²SCAN relaxed 1 of the resulting forms. Before r²SCAN's lowest form was chosen, another learned potential relaxed 64 distortions of the best so far, which gave no new form to try. The lattice is the clean stack's. Every formation energy includes r²SCAN's step to a 4×4×1 mesh, which is −0.02 eV. The oxide's band edges are its bulk's in the same functional, lined up by the potential at its inner atoms. The cell is neutral, so any charge on the defect comes from the electrodes, whose Fermi level sets it. Every value is for this cell's 7.5 × 10¹³ defects per cm², with no correction to a lone defect. Inside the oxide that density favours smaller charges, lowers a positive defect's levels and raises a negative one's. No value has vibrations or temperature.", "known_errors": "Against 10 measured barriers for electrons, in stacks with stoichiometric interfaces, HSE06 was 1.34 eV off on average (42% of their size), mostly too low. That failed our check, as it did no better between like cases than predicting no change. Against 8 measured barriers for electrons, in stacks with oxidised interfaces, HSE06 was 0.80 eV off on average (25% of their size), mostly too low. That failed our check, as it did no better between like cases than predicting no change. A defect's shift of the barrier had the measured sign in 9 of 9 cases in HSE06, as a median over sites, though 7 of those medians were under 0.1 eV. No formation energy or size of a shift was checked. Where this model's barriers differ from a real gate's, a defect inside the oxide can take another charge there, and its energy differs by about its charge times that. In r²SCAN, doubling the cell's area (at one k-point) lowered the formation energies of charged defects inside the oxide by 0.07 to 0.21 eV in HfO₂ (four cases, averaging 3.5% of their mean size) and by 0.4 to 0.5 eV in SiO₂ (three, 23%). It moved two in amorphous Al₂O₃ by −0.1 and +0.7 eV, the second of which had rebuilt the small cell's glass, and two at an interface by up to 0.06 eV. A harder search, from other random starts, agreed within 0.02 eV in 22 of 23 sampled cases, and lowered one O vacancy in a glass by 1.4 eV (23%). Both used only PET-MAD. Further starts from another learned potential lowered 5 of 50 cases by over 0.1 eV, by a median of 0.4 eV (19%) and up to 4.8, and the method says whether this case had those. No search annealed, so a lower form can still be missed, above all in a glass.", "notes": ["In PBEsol the oxide's inner atoms hold a little charge at the Fermi level, in the tails of the electrode's states or in states of their own.", "With a free spin HSE06 makes a false magnet of this electrode (0.12 μB on its average atom), so its values here have no spin.", "In HSE06, LAK and r²SCAN the program warned that some Bader basins are unstable, as they can be in a metal, so those atoms' charges are less sure."], "conventions": "A formation energy exchanges atoms with graphite. A solid element has its r²SCAN structure and no spin. Edges and peaks count from the Fermi level, and the near atoms' places from the defect, with z rising through the oxide from interface 1 to 2. The barrier runs from the Fermi level to the oxide's conduction edge. The bands' shift fades towards a far electrode because the two are shorted. The barrier's shift follows that of the bands back to the nearer interface, and a positive one raises the electrode's effective work function.", "the_site_in_the_clean_stack_in_r²SCAN": [{"atom": "C64", "bonds_angstrom": ["Ti 2.02", "Ti 2.04", "Ti 2.05", "Ti 2.06", "Ti 2.09", "Ti 2.10"], "bader_charge": -2.28}], "formation_energy_eV": {"HSE06": 2.44, "LAK": 1.7, "r²SCAN": 2.12, "PBEsol": 2.25}, "electron_barrier_of_the_clean_interface_eV": {"HSE06": 0.85, "LAK": 0.69, "r²SCAN": 0.57, "PBEsol": 0.41}, "shift_of_that_barrier_eV": {"HSE06": 0.02, "LAK": 0.02, "r²SCAN": 0.02, "PBEsol": 0.01}, "agreement_of_the_functionals": {"formation_energy": "the same sign in all, with a spread of 0.74 eV, or 35% of its mean size", "shift_of_the_barrier": "within 0.02 eV of zero in all, with a spread of 0.01 eV"}, "relaxed_structure": {"r²SCAN": {"bonds_angstrom": {"Ti63": {"C58": 2.08, "Ti65": 2.65, "Al83": 2.76, "Ti62": 2.79, "Al85": 2.88, "Ti44": 2.89, "Al45": 2.94, "Ti84": 3.01, "Al43": 3.02}, "Ti72": {"C73": 2.09, "Ti65": 2.73, "Al91": 2.77, "Ti62": 2.78, "Al89": 2.78, "Ti44": 2.85, "Ti84": 2.89, "Al51": 2.92, "Al49": 2.95}, "Ti62": {"C61": 2.09, "Al83": 2.78, "Ti72": 2.78, "Al89": 2.79, "Ti63": 2.79, "Al43": 2.86, "Al49": 2.87, "Ti44": 2.94, "Ti84": 3.0}, "Ti65": {"C66": 2.09, "Ti63": 2.65, "Ti72": 2.73, "Al91": 2.75, "Al85": 2.8, "Ti44": 2.95, "Ti84": 2.96, "Al45": 3.04, "Al51": 3.05}, "Ti84": {"O98": 2.32, "Al89": 2.72, "Ti72": 2.89, "Ti65": 2.96, "Al83": 2.97, "Ti62": 3.0, "Ti63": 3.01, "Al85": 3.07}, "Ti44": {"C24": 2.08, "Al51": 2.76, "Al45": 2.78, "Ti72": 2.85, "Ti63": 2.89, "Al43": 2.93, "Ti62": 2.94, "Al49": 2.95, "Ti65": 2.95}}, "distances_across_the_vacancy_angstrom": {"Ti72–Ti84": {"now": 2.89, "clean": 2.79}, "Ti63–Ti65": {"now": 2.65, "clean": 2.82}, "Ti72–Ti65": {"now": 2.73, "clean": 2.86}, "Ti62–Ti84": {"now": 3.0, "clean": 2.9}, "Ti72–Ti62": {"now": 2.78, "clean": 2.92}, "Ti72–Ti44": {"now": 2.85, "clean": 2.92}}, "largest_move_of_a_host_atom_angstrom": {"within 5 Å": 0.19, "beyond": 0.07}, "near_atoms_angstrom": {"Ti63": [1.24, -1.4, 0.05], "Ti72": [-1.38, 1.33, -0.01], "Ti62": [1.4, 1.38, -0.07], "Ti65": [-1.41, -1.39, 0.15], "Ti44": [-0.1, -0.06, -2.14], "Ti84": [-0.04, 0.16, 2.26], "Al83": [2.88, -0.04, 1.8], "Al89": [0.01, 2.86, 1.85], "Al91": [-2.8, 0.08, 2.01], "Al43": [2.83, 0.0, -2.11], "Al49": [0.02, 2.88, -2.09], "Al45": [-0.07, -2.85, -2.16], "Al51": [-2.86, 0.0, -2.15], "Al85": [-0.1, -2.9, 2.11], "C58": [2.76, -2.81, -0.09], "C73": [-2.8, 2.87, 0.01], "C61": [2.84, 2.88, 0.11], "C66": [-2.89, -2.84, -0.12], "O98": [-1.9, 0.23, 3.66], "C24": [-0.02, 0.02, -4.21]}}}, "electrons": {"HSE06": {"oxide_edges_nearest_the_defect_in_the_clean_stack_eV": {"valence": -4.83, "conduction": 0.85}, "bader_charges": {"Ti63": 0.84, "Ti72": 0.89, "Ti62": 0.85, "Ti65": 0.79, "Ti84": 0.71, "Ti44": 0.78}, "their_changes_from_the_clean_stack": {"Ti63": -0.39, "Ti72": -0.29, "Ti62": -0.4, "Ti65": -0.4, "Ti84": -0.37, "Ti44": -0.45}, "shift_of_the_oxide's_bands_eV_by_distance_from_that_interface": {"4 Å": 0.01, "7 Å": 0.02, "9 Å": 0.02, "12 Å": 0.02, "15 Å": 0.01}}, "LAK": {"oxide_edges_nearest_the_defect_in_the_clean_stack_eV": {"valence": -4.11, "conduction": 0.69}, "bader_charges": {"Ti63": 0.95, "Ti72": 1.02, "Ti62": 1.0, "Ti65": 0.96, "Ti84": 0.8, "Ti44": 0.88}, "their_changes_from_the_clean_stack": {"Ti63": -0.43, "Ti72": -0.32, "Ti62": -0.4, "Ti65": -0.38, "Ti84": -0.41, "Ti44": -0.49}, "spin_on_the_near_atoms_muB": 0.81, "shift_of_the_oxide's_bands_eV_by_distance_from_that_interface": {"4 Å": 0.02, "7 Å": 0.02, "9 Å": 0.02, "12 Å": 0.01, "15 Å": 0.01}}, "r²SCAN": {"oxide_edges_nearest_the_defect_in_the_clean_stack_eV": {"valence": -4.02, "conduction": 0.57}, "bader_charges": {"Ti63": 0.84, "Ti72": 0.89, "Ti62": 0.89, "Ti65": 0.82, "Ti84": 0.73, "Ti44": 0.79}, "their_changes_from_the_clean_stack": {"Ti63": -0.4, "Ti72": -0.31, "Ti62": -0.37, "Ti65": -0.37, "Ti84": -0.37, "Ti44": -0.44}, "spin_on_the_near_atoms_muB": 0.58, "shift_of_the_oxide's_bands_eV_by_distance_from_that_interface": {"4 Å": 0.01, "7 Å": 0.02, "9 Å": 0.02, "12 Å": 0.01, "15 Å": 0.01}}, "PBEsol": {"oxide_edges_nearest_the_defect_in_the_clean_stack_eV": {"valence": -3.56, "conduction": 0.41}, "bader_charges": {"Ti63": 0.7, "Ti72": 0.74, "Ti62": 0.75, "Ti65": 0.68, "Ti84": 0.65, "Ti44": 0.69}, "their_changes_from_the_clean_stack": {"Ti63": -0.38, "Ti72": -0.3, "Ti62": -0.33, "Ti65": -0.35, "Ti84": -0.33, "Ti44": -0.38}, "spin_on_the_near_atoms_muB": 0.0, "shift_of_the_oxide's_bands_eV_by_distance_from_that_interface": {"4 Å": 0.01, "7 Å": 0.01, "9 Å": 0.01, "12 Å": 0.01, "15 Å": 0.01}}}, "run_times": ["search of the defect's forms with the learned potential PET-MAD (275 atoms): 226 s on 16 vCPUs (AMD EPYC).", "relaxation with r²SCAN (276 atoms): 187 s on 16 vCPUs (AMD EPYC).", "single point with r²SCAN, 3 runs (275 to 276 atoms): 1,720 to 3,830 s each on 32 vCPUs (AMD EPYC).", "relaxation with r²SCAN, 2 runs (275 to 276 atoms): 1,048 to 1,429 s each on 32 vCPUs (AMD EPYC).", "relaxations with a learned potential, and not DFT (275 atoms): 10 s on one shared H100.", "single point with r²SCAN, 2 runs (275 to 276 atoms): 71 to 109 s each on one H200.", "single point with HSE06, 2 runs (276 atoms): 100 to 821 s each on one H200.", "single point with HSE06 (275 atoms): 108 s on one H100.", "single point with LAK, 2 runs (275 to 276 atoms): 1,757 to 2,559 s each on 32 vCPUs (AMD EPYC).", "single point with PBEsol, 2 runs (275 to 276 atoms): 1,761 to 2,645 s each on 32 vCPUs (AMD EPYC)."]}